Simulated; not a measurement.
{"series": "Core levels after adsorption of the chlorosilanes on bare β-Si₃N₄(0001)", "what_changes": "the number of Cl", "about": "These values are gathered from the members' own records, and the series may have further members that aren't given here. A pair of members is compared in the methods that have both. The methods disagree on it if two put it in opposite orders, each by more than any stated margin, and it's otherwise too close to tell if one is within that margin. Signs are counted likewise. A percentage is null where the mean size is within the margin. Agreement between methods doesn't show that they're right.", "quantities": [{"quantity": "Si 2p3/2 binding energy from the clean face's vacuum level, in eV", "methods_and_checks": ["Plane-wave PAW DFT in VASP 6.6.1, as the difference of total energies with and without a core hole, corrected on a surface for the hole's periodic images. Each functional takes the same structure, which r²SCAN+rVV10 in our DFT code relaxed, mostly from a learned potential's proposal. Each element's binding energies are tied to one measured line, so the functionals' agreement on their size shows little, and it's their changes between members that test them. The runs have a frozen core, and on our test molecules r²SCAN's 2p shifts of Al, Si, P and S were on average 6 to 7% larger than all-electron PySCF's, by up to 0.6 eV, and some metals' were off by as large a share or more. A small shift whose initial- and final-state parts nearly cancel can be off by a larger one. A member with unlike atoms of an element gives the sort that its note names. Unless the quantity names an element, that atom can be of another element from one member to the next, as the one that binds comes first. Outside metals each face has its own zero, its vacuum level, so a change of binding energy between faces includes that of their potentials, and spectra wouldn't show it as it stands. Members can differ in their site and coverage, and their own records have the known errors."], "members": [{"member": "SiH4", "note": "2p3/2 of Si in SiH4, bonded to 4 H; its sort is unchecked against measurements", "r²SCAN": 106.73, "HSE06": 106.89, "PBEsol": 106.6}, {"member": "SiHCl3", "note": "2p3/2 of Si in SiHCl3, bonded to H and 3 Cl, and to N of the surface; its own record has a doubt; its sort is unchecked against measurements. Its energy was slow to settle, probably as electrons drifted into a level that the hole pulls down, so every functional's value may include some or all of that transfer.", "HSE06": 109.62, "PBEsol": 109.15}, {"member": "SiCl4", "note": "2p3/2 of Si in SiCl4, bonded to 4 Cl, and to N of the surface; its own record has a doubt; its sort is unchecked against measurements. Its energy was slow to settle, probably as electrons drifted into a level that the hole pulls down, so every functional's value may include some or all of that transfer.", "HSE06": 110.15, "PBEsol": 109.58}]}, {"quantity": "shift of the named atom's line from the free molecule's, in eV", "methods_and_checks": ["Plane-wave PAW DFT in VASP 6.6.1, as the difference of total energies with and without a core hole, corrected on a surface for the hole's periodic images. Each functional takes the same structure, which r²SCAN+rVV10 in our DFT code relaxed, mostly from a learned potential's proposal. Each element's binding energies are tied to one measured line, so the functionals' agreement on their size shows little, and it's their changes between members that test them. The runs have a frozen core, and on our test molecules r²SCAN's 2p shifts of Al, Si, P and S were on average 6 to 7% larger than all-electron PySCF's, by up to 0.6 eV, and some metals' were off by as large a share or more. A small shift whose initial- and final-state parts nearly cancel can be off by a larger one. A member with unlike atoms of an element gives the sort that its note names. Unless the quantity names an element, that atom can be of another element from one member to the next, as the one that binds comes first. Outside metals each face has its own zero, its vacuum level, so a change of binding energy between faces includes that of their potentials, and spectra wouldn't show it as it stands. Members can differ in their site and coverage, and their own records have the known errors."], "members": [{"member": "SiH4", "note": "2p3/2 of Si in SiH4, bonded to 4 H; counted from free SiH4's Si bonded to 4 H; its sort is unchecked against measurements", "r²SCAN": -0.37, "HSE06": -0.21, "PBEsol": -0.5}, {"member": "SiHCl3", "note": "2p3/2 of Si in SiHCl3, bonded to H and 3 Cl, and to N of the surface; counted from free SiHCl3's Si bonded to H and 3 Cl; its own record has a doubt; its sort is unchecked against measurements. Its energy was slow to settle, probably as electrons drifted into a level that the hole pulls down, so every functional's value may include some or all of that transfer.", "HSE06": 0.01, "PBEsol": -0.23}, {"member": "SiCl4", "note": "2p3/2 of Si in SiCl4, bonded to 4 Cl, and to N of the surface; counted from free SiCl4's Si bonded to 4 Cl; its own record has a doubt; its sort is unchecked against measurements. Its energy was slow to settle, probably as electrons drifted into a level that the hole pulls down, so every functional's value may include some or all of that transfer.", "HSE06": -0.13, "PBEsol": -0.41}]}, {"quantity": "shift from the substrate's own line, of a surface atom that the species has changed, in eV", "methods_and_checks": ["Plane-wave PAW DFT in VASP 6.6.1, as the difference of total energies with and without a core hole, corrected on a surface for the hole's periodic images. Each functional takes the same structure, which r²SCAN+rVV10 in our DFT code relaxed, mostly from a learned potential's proposal. Each element's binding energies are tied to one measured line, so the functionals' agreement on their size shows little, and it's their changes between members that test them. The runs have a frozen core, and on our test molecules r²SCAN's 2p shifts of Al, Si, P and S were on average 6 to 7% larger than all-electron PySCF's, by up to 0.6 eV, and some metals' were off by as large a share or more. A small shift whose initial- and final-state parts nearly cancel can be off by a larger one. A member with unlike atoms of an element gives the sort that its note names. Unless the quantity names an element, that atom can be of another element from one member to the next, as the one that binds comes first. Outside metals each face has its own zero, its vacuum level, so a change of binding energy between faces includes that of their potentials, and spectra wouldn't show it as it stands. Members can differ in their site and coverage, and their own records have the known errors."], "members": [{"member": "SiH4", "note": "2p3/2 of surface Si bonded to 3 N and H; its sort is unchecked against measurements", "r²SCAN": 0.11, "HSE06": 0.19, "PBEsol": 0.09}, {"member": "SiHCl3", "note": "2p3/2 of surface Si bonded to 3 N, and to Cl of the species; the mean of 2 at 0.26 and 1 at 1.53 in r²SCAN; its sort is unchecked against measurements", "r²SCAN": 0.68, "HSE06": 0.75, "PBEsol": 0.64}, {"member": "SiCl4", "note": "2p3/2 of surface Si bonded to 3 N, and to Cl of the species; the mean of 2 at 0.27 and 1 at 1.44 in r²SCAN; its sort is unchecked against measurements", "r²SCAN": 0.66, "HSE06": 0.74, "PBEsol": 0.62}], "agreement": {"margin": 0.1, "all methods": {"on_each_member's_sign": {"agree": 2, "disagree": 0, "too_close_to_tell": 1}, "on_each_pair's_order": {"agree": 2, "disagree": 0, "too_close_to_tell": 1}}, "HSE06 against r²SCAN": {"on_each_member's_sign": {"agree": 3, "disagree": 0}, "on_each_pair's_order": {"agree": 2, "disagree": 0, "too_close_to_tell": 1}, "mean_difference": 0.0767, "mean_absolute_difference_as_percent_of_the_mean_size": 15.9, "mean_absolute_difference_in_changes_between_members_as_percent_of_their_mean_size": 1.8}, "PBEsol against r²SCAN": {"on_each_member's_sign": {"agree": 2, "disagree": 0, "too_close_to_tell": 1}, "on_each_pair's_order": {"agree": 2, "disagree": 0, "too_close_to_tell": 1}, "mean_difference": -0.0333, "mean_absolute_difference_as_percent_of_the_mean_size": 6.9, "mean_absolute_difference_in_changes_between_members_as_percent_of_their_mean_size": 3.5}}}, {"quantity": "Cl 2p3/2 binding energy from the clean face's vacuum level, in eV", "methods_and_checks": ["Plane-wave PAW DFT in VASP 6.6.1, as the difference of total energies with and without a core hole, corrected on a surface for the hole's periodic images. Each functional takes the same structure, which r²SCAN+rVV10 in our DFT code relaxed, mostly from a learned potential's proposal. Each element's binding energies are tied to one measured line, so the functionals' agreement on their size shows little, and it's their changes between members that test them. The runs have a frozen core, and on our test molecules r²SCAN's 2p shifts of Al, Si, P and S were on average 6 to 7% larger than all-electron PySCF's, by up to 0.6 eV, and some metals' were off by as large a share or more. A small shift whose initial- and final-state parts nearly cancel can be off by a larger one. A member with unlike atoms of an element gives the sort that its note names. Unless the quantity names an element, that atom can be of another element from one member to the next, as the one that binds comes first. Outside metals each face has its own zero, its vacuum level, so a change of binding energy between faces includes that of their potentials, and spectra wouldn't show it as it stands. Members can differ in their site and coverage, and their own records have the known errors."], "members": [{"member": "SiHCl3", "note": "2p3/2 of Cl in SiHCl3, bonded to Si, and to Si of the surface; the mean of 1 at 206.00 and 2 at 206.61 in r²SCAN; its sort is unchecked against measurements", "r²SCAN": 206.4, "HSE06": 206.38, "PBEsol": 206.34}, {"member": "SiCl4", "note": "2p3/2 of Cl in SiCl4, bonded to Si, and to Si of the surface; the mean of 1 at 206.14 and 2 at 206.62 in r²SCAN; its sort is unchecked against measurements", "r²SCAN": 206.46, "HSE06": 206.45, "PBEsol": 206.39}], "agreement": {"margin": 0.1, "all methods": {"on_each_member's_sign": {"agree": 2, "disagree": 0}, "on_each_pair's_order": {"agree": 0, "disagree": 0, "too_close_to_tell": 1}}, "HSE06 against r²SCAN": {"on_each_member's_sign": {"agree": 2, "disagree": 0}, "on_each_pair's_order": {"agree": 0, "disagree": 0, "too_close_to_tell": 1}, "mean_difference": -0.015, "mean_absolute_difference_as_percent_of_the_mean_size": 0.0, "mean_absolute_difference_in_changes_between_members_as_percent_of_their_mean_size": null}, "PBEsol against r²SCAN": {"on_each_member's_sign": {"agree": 2, "disagree": 0}, "on_each_pair's_order": {"agree": 0, "disagree": 0, "too_close_to_tell": 1}, "mean_difference": -0.065, "mean_absolute_difference_as_percent_of_the_mean_size": 0.0, "mean_absolute_difference_in_changes_between_members_as_percent_of_their_mean_size": null}}}]}